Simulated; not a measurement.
{"formula": "Rb2PtF8", "space_group": "C2/m", "property": "refractive index and optical absorption", "method": {"name": "r²SCAN by independent particles, moved to HSE06's gap, without excitons, local fields, phonons or spin–orbit coupling", "program": "dft", "known_error": "We have no test on magnets, and in our tests on 54 other crystals with direct gaps over 1.2 eV, it missed the refractive index measured below the gap by 3% on average."}, "notes": ["Spin–orbit coupling, which is left out, may change the gap and this spectrum.", "The onsets share the error of HSE06's gap. In our one test on a magnet of a 4d or 5d metal HSE06's gap was about 2 eV wider than the measured one, and in 44 magnetic insulators of 3d metals it missed by 0.7 eV on average.", "The remaining notes are on the crystal's structure and ground state.", "The magnetic orders were compared without spin–orbit coupling, which is strong on Pt, and can change which is lowest.", "r²SCAN can choose the wrong magnetic order, or give one to a crystal that really has none."], "caution": "Some of these results are doubtful; see the notes after them.", "values": {"refractive_index_at_long_wavelengths": 1.57, "electronic_permittivity": 2.47, "refractive_index_at_589_nm": 1.67, "refractive_index_at_589_nm_by_polarisation": {"along b": 1.53, "at 12° from a": 1.69, "at 35° from c": 1.77}, "birefringence_at_long_wavelengths": 0.141, "birefringence_at_589_nm": 0.246, "abbe_number": null, "onset_of_direct_absorption_at_1_per_μm_eV": 1.66, "onset_above_band_gap_eV": 0.02, "onset_of_direct_absorption_at_10_per_μm_eV": 2.41, "direct_absorption_at_589_nm_per_μm": 0.015, "efficiency_of_an_ideal_solar_cell_0.5_μm_thick_by_direct_absorption_percent": 10.4}, "structure": {"cell": {"a": 11.564, "b": 8.287, "c": 5.065, "beta": 113.6}, "sites": [["Rb", "4i", 0.3288, 0, 0.7021], ["Pt", "2a", 0, 0, 0], ["F", "4i", 0.0964, 0, 0.7776], ["F", "4i", 0.4334, 0, 0.3029], ["F", "8j", 0.111, 0.1595, 0.2426]], "relaxed_in": "r²SCAN", "starting_structure": "a calculated one from the Alexandria database"}, "ground_state": {"method": "r²SCAN", "program": "dft", "energy_above_hull_meV_per_atom": 41, "magnetic_order": "antiferromagnetic", "kind_of_order_is_decided_in_this_method": false}, "notes_on_the_results": {"notes": ["Every transition is moved up by 1.38 eV, which makes the least direct gap 1.64 eV, as in HSE06. That is also its band gap.", "The transition across r²SCAN's least direct gap is forbidden or nearly so: its Kane energy 2|p|²/m is under 0.01 eV. No transition at that point up to 3.0 eV higher has a mean Kane energy of 1 eV.", "Some polarisation reaches 1 per μm at 1.64 eV, and each has done so by 3.00 eV. But they don't all reach it at once until 3.89 eV.", "Up to 9 eV, the mean ε₂, smoothed by 0.1 eV, has 5 peaks, of which the lowest in energy and the most prominent are 0.58 at 2.4 eV, 3.4 at 4.9 eV, 2.5 at 7.6 eV and 7.0 at 8.7 eV.", "Light of 589 nm lies above the direct gap, so the index there is the real part of a complex one, which we haven't tested and which can change fast with the wavelength. The mean index doesn't rise from 656 nm to 486, where it is 1.65 and 1.64, so it has no Abbe number.", "Sunlight (AM1.5G) offers 24.4 mA/cm² above the band gap of 1.64 eV, of which a film 500 nm thick on a mirror, with no reflection at its front, absorbs 8.6. With only the radiative loss of a perfect absorber with that gap, a film's efficiency would be 10.4%. That is as uncertain as the absorption near the edge.", "The shift exceeds the gap that it corrects, so the strength of the absorption near the edge is uncertain. Where that absorption is strong, the index is uncertain too, even at long wavelengths. In a magnet one shift for all transitions is crude, and those within an ion's own shell, which colour many such crystals, are missing. If p, d or f levels of Pt form a band edge, spin–orbit coupling mixes them, which can brighten a weak or forbidden transition, though not one that parity forbids, and can shrink the spread between polarisations.", "The remaining notes are on the crystal's structure and ground state.", "Started from a learned potential's guess instead, DFT relaxes the crystal into another form, with space group C2/m and 17.62 Å³ per atom, which is 17 meV per atom lower, and which the energy above the hull doesn't count.", "Without a U, the gap in r²SCAN of a compound with moments on an open d shell can be several times too narrow.", "By the formula's charges, its Pt has four 5d electrons, and in an octahedron spin–orbit coupling usually leaves such an ion with no moment (J = 0). So the real crystal may well have no moments on Pt, and no order of them. In our tests K₂OsBr₆ and Ba₂YIrO₆ kept their moments even with the coupling, though both are really non-magnetic (Warzanowski et al., doi:10.1103/PhysRevB.108.125120, 2023; and Hammerath et al., arXiv:1707.06027, 2017)."]}, "run_times": {"this_property": ["HSE06 single point with band energies (22 atoms, 18 k-points, bands at 9 k-points, spin-polarised): 88 s on 16 vCPUs (Intel Xeon).", "r²SCAN single point with independent-particle optics (22 atoms, 96 k-points, 24-point k-mesh for the optics, 188 bands, k·p interpolation between the k-points, spin-polarised): 4.2 min on 16 vCPUs (Intel Xeon).", "r²SCAN single point with independent-particle optics (22 atoms, 96 k-points, 1 k-point for the optics, 37 empty bands, spin-polarised): 84 s on 16 vCPUs (Intel Xeon).", "Together these used 1.9 vCPU-hours."]}}